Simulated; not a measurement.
{"formula": "TiCu", "space_group": "P4/nmm", "property": "vacancy", "of": {"defect": "Cu vacancy", "charge": 0}, "method": {"name": "r²SCAN supercell, relaxed in a fixed cell", "program": "dft", "known_error": "In 25 pure metals the vacancy's energy was 0.3 eV from the measured one on average and up to 1.1 eV off; no alloy or metallic compound was checked, and of magnetic compounds only two oxides, whose O vacancies were 0.3 and 0.9 eV too high."}, "notes": ["It is in a supercell of 64 atoms that repeats every 10.6 Å.", "In the compound the chemical potential of Cu is at most its element's, and wherever it is lower, the vacancy costs less by as much."], "caution": "The crystal's structure or ground state is in some doubt; see the notes after the results.", "structure": {"origin_choice": 2, "cell": {"a": 3.1, "c": 5.868}, "sites": [["Ti", "2c", 0.25, 0.25, 0.1459], ["Cu", "2c", 0.25, 0.25, 0.6092]], "relaxed_in": "r²SCAN", "starting_structure": "a measured one from the Crystallography Open Database"}, "values": {"formation_energy_with_its_atom_put_in_its_element_eV": 1.34, "the_same_with_no_atom_moved_eV": 1.44, "element_as": "fcc Cu (space group Fm-3m)", "change_of_net_moment_muB": 0.0}, "ground_state": {"method": "r²SCAN", "program": "dft", "energy_above_hull_meV_per_atom": 0, "magnetic_order": "none"}, "notes_on_the_results": {"notes": ["Relaxing moves the nearest atoms: 4 Cu by 0.02 Å inwards on average; 5 Ti by 0.06 Å inwards on average.", "A learned potential (PET-OMat) gave DFT its first guess, and found no other low minimum by pushing the atoms around this vacancy.", "The remaining notes are on the crystal's structure and ground state.", "Learned potentials relaxed some other structures of this formula and put them higher, and DFT didn't calculate them, so one may still be lower."]}, "run_times": {"this_property": ["The learned potential PET-OMat, relaxations of a supercell with a vacancy (63 atoms, 1 defect position): 27 s on 16 vCPUs (Intel Xeon).", "r²SCAN relaxation in a fixed cell, 2 runs (3×3×3 k-mesh): 3.2 min (64 atoms, 4 steps) and 5.8 min (63 atoms, 5 steps) on 16 vCPUs (AMD EPYC).", "r²SCAN single point, 4 runs (63 atoms): from 2.1 min (3×3×3 k-mesh) to 12 min (3×3×3 k-mesh, spin-polarised) on 16 vCPUs (AMD EPYC), summing to 30 min.", "r²SCAN single point, 2 runs (4 atoms): 4 s (432 k-points) and 14 s (3,072 k-points) on 4 vCPUs (AMD EPYC).", "Together these used 11 vCPU-hours.", "Its runs, timed or not, include those on the perfect crystal, but not any shared ones behind its element's energy."]}}